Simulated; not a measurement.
{"material": "amorphous SiO₂/largely crystalline HfO₂ with an oxide layer of Ta, at 10.9×10¹⁴ cations/cm²", "family": "thinner and thicker dipole layers between amorphous silica and largely crystalline hafnia", "design": {"dopant": "Ta", "codopant": null, "share": 50, "cations": 12}, "added_cations_1e14_per_cm2": {"Ta": 10.88}, "method": "Learned potentials made this structure. NEP89 quenched the two films, and PET-MAD relaxed them, and then, with every mass set to 25 u, melted the middle of the stack at 5000 K, held it at 3200 K for 4.5 ps, cooled it to 1400 K in 9 ps and then to 100 K, and relaxed it. r²SCAN at 500 eV (PAW, Γ point, dipole correction) then relaxed it for up to 12 steps, towards 0.12 eV/Å. Atoms tagged 0 stayed where the potentials put them, and those tagged 2 moved as one body. The undoped stacks' and crystalline oxides' values were calculated beforehand in the DFT code, with the same PAW files. A threshold shift is the vacuum step of a blank, which is the same stack with a layer of HfO₂, less this stack's. The blank's layer has as many cations as this one. What HSE06 adds to the blank is taken from a blank with eight. No cell was tested for whether bonds still join the silica to the hafnia.", "check_against_measurements": "At this dose the method failed its check. With La, Al and Y, mean shifts from the blank were 0.37 V off, where predicting no shift gives 0.29, though the three came out in the measured order. From the stack with no layer, which wasn't the check's zero, they were 0.20 V off. The measured values were interpolated or scaled from other doses, and the other elements and quantities are unchecked at this one. Measured with Ta alone, in other stacks: about +0.1 V from a cap of unknown dose (Sato et al., VLSI Symposium 2008).", "limits": "There is no silicon channel, gate metal or fixed charge, and the layer was put at the interface by hand. The potentials have no explicit long-range electrostatics. PET-MAD's energies favour large dipoles more than r²SCAN's do, so it probably exaggerates differences between layers. The slab's free faces can set its gap. The melt's height is fixed by an assumed volume for each oxide, which the added thickness mostly repeats.", "note": "This is one small glass. Its step scatters from glass to glass by 0.6 to 1.2 V, depending on the layer, so only the mean of many is a prediction. A state's shares are as the DFT code divides it among the atoms, and another division would give other shares.", "zero_of_the_shifts": "The blank only adds HfO₂ to HfO₂, which should shift nothing, yet its vacuum step lies 0.41 ± 0.05 V from that of the stack with no layer, for an unknown cause. So the zero of these shifts is unsure by about that much, and those from the blank were mostly more negative than the measured ones. This layer's mean shift is negative from the blank and positive from the stack with no layer, so the calculation doesn't show which way it moves a threshold.", "threshold_shift_of_all_cells_V": {"mean": -0.365, "standard_error": 0.061, "cells": 128, "mean_from_the_stack_with_no_layer": 0.045}, "r2SCAN": {"vacuum_step_hafnia_less_silica_eV": -1.619, "slab_gap_eV": 3.758, "highest_filled_state_shares": {"O": 0.94, "Si": 0.0, "Hf": 0.03, "Ta": 0.03}, "lowest_empty_state_shares": {"O": 0.32, "Si": 0.0, "Hf": 0.06, "Ta": 0.61}, "threshold_shift_V": -0.326, "largest_force_left_eV_per_angstrom": 0.12, "dopants": {"Ta": {"effective_coordination_number": 5.02, "oxygen_bond_angstrom": 1.935, "share_of_its_oxygens_on_Si": 0.13, "share_of_its_oxygens_on_Hf": 0.54}}, "Si_O_Si_bridges": 45, "oxygens_on_one_Si": 6, "O_O_bonds": 0}, "structure_from_the_learned_potentials": {"cell_angstrom": [10.5, 10.5, 31.0], "elements": "O O O O O Si Si O O O O O O O Si O O Si O O O Si Si Si Si O O Si O O O Si O Si O O O O O O O Si O O O Si O Si O O Si Si O O Si O Si O O Si Si O O O Si O Si O O Si O Si Hf Hf Hf Hf Hf O O O O Hf O O Hf O Hf Hf Hf O O O O Hf O Hf O O O O O O O O O O O O O O O Hf Hf O Hf O Hf O O O Hf O Hf O O O O Hf O Hf O Hf Hf Hf O O O O O O O O O Hf Ta O O Ta Ta O Ta O Ta O Ta Ta O O O O O O O Ta O O O O O O O O O O O Ta O Ta O Ta O O O O O Ta", "tags": "111011110011111000011110100010110000011011011000010000010010110001100001212121212122212122111222111222212211211212212212111122111111212212212211111111111111111111111111111111111111111111", "positions_angstrom": [[8.918, 7.199, 16.013], [2.168, 7.841, 10.342], [2.239, 4.527, 9.748], [6.349, 4.383, 5.545], [6.792, 8.978, 9.06], [2.93, 7.078, 11.583], [1.808, 4.195, 11.261], [4.452, 7.13, 11.037], [3.03, 7.819, 5.897], [0.044, 4.913, 8.275], [0.021, 0.452, 9.568], [7.943, 3.989, 11.565], [8.027, 0.626, 9.897], [5.471, 4.805, 10.943], [3.141, 1.34, 10.815], [4.617, 9.996, 6.065], [5.6, 1.878, 5.551], [1.66, 4.864, 8.332], [2.139, 3.711, 7.299], [2.45, 5.54, 11.98], [6.992, 6.851, 11.493], [6.422, 3.543, 11.238], [2.479, 9.038, 9.264], [7.954, 4.515, 5.809], [5.777, 6.336, 10.585], [3.749, 8.804, 8.246], [10.024, 2.492, 7.231], [2.183, 3.877, 5.678], [6.41, 2.727, 9.838], [4.959, 3.397, 7.624], [9.366, 3.812, 13.655], [9.399, 3.466, 12.067], [3.728, 3.622, 5.248], [8.817, 10.15, 5.945], [9.662, 0.844, 5.213], [1.021, 2.878, 5.083], [1.15, 9.013, 8.244], [5.767, 2.779, 12.486], [6.259, 6.466, 9.04], [2.187, 6.271, 7.736], [0.207, 4.274, 11.518], [4.884, 1.646, 13.235], [5.723, 0.973, 8.024], [9.256, 8.716, 9.757], [2.603, 10.439, 10.131], [6.803, 7.678, 8.096], [1.872, 5.429, 5.27], [10.202, 9.527, 8.728], [5.679, 7.827, 6.927], [4.064, 0.844, 12.057], [5.149, 3.364, 5.996], [10.038, 2.383, 5.603], [9.385, 9.998, 7.446], [8.171, 4.303, 7.424], [5.798, 0.552, 6.442], [3.919, 2.078, 9.619], [9.48, 3.697, 8.172], [8.848, 3.365, 5.063], [9.579, 1.868, 11.747], [4.233, 8.568, 6.732], [7.864, 9.539, 10.116], [9.278, 2.925, 9.546], [7.244, 10.468, 6.062], [8.555, 5.945, 5.292], [9.135, 7.288, 6.012], [2.224, 2.597, 11.45], [5.264, 2.314, 8.788], [8.223, 7.359, 7.371], [0.26, 7.228, 6.189], [1.817, 6.752, 6.225], [8.934, 8.699, 5.21], [9.395, 1.433, 10.181], [1.024, 1.314, 25.501], [5.379, 8.302, 21.86], [3.619, 3.064, 24.416], [0.015, 8.317, 21.741], [8.867, 6.564, 24.393], [2.189, 3.846, 15.896], [2.503, 4.813, 24.12], [1.148, 3.048, 22.08], [7.748, 4.815, 24.108], [4.89, 0.818, 18.344], [4.99, 3.068, 25.89], [7.432, 10.058, 25.926], [6.284, 1.313, 25.512], [8.98, 0.249, 16.219], [3.62, 6.566, 24.413], [4.641, 4.571, 18.651], [8.865, 10.064, 24.392], [2.176, 3.062, 25.937], [7.952, 9.231, 14.505], [3.898, 6.489, 22.307], [0.371, 8.81, 14.368], [6.284, 4.814, 25.51], [10.234, 3.064, 25.868], [1.029, 4.812, 25.503], [3.875, 10.185, 22.254], [6.445, 6.493, 22.006], [3.76, 8.287, 20.696], [5.029, 1.32, 23.931], [5.03, 8.314, 23.929], [7.433, 6.564, 25.924], [2.175, 6.564, 25.93], [6.464, 10.055, 22.12], [7.749, 8.314, 24.105], [10.276, 1.318, 23.911], [9.24, 3.125, 22.402], [1.446, 4.792, 20.408], [10.277, 8.318, 23.913], [8.53, 1.646, 20.652], [9.122, 8.212, 20.328], [6.286, 8.312, 25.508], [7.833, 6.584, 20.412], [7.432, 3.065, 25.926], [1.028, 8.315, 25.5], [6.333, 4.94, 19.943], [3.618, 10.067, 24.412], [4.988, 10.067, 25.884], [3.885, 4.85, 20.574], [2.174, 10.065, 25.934], [2.635, 10.08, 20.561], [9.147, 6.469, 22.172], [10.37, 4.746, 21.808], [8.806, 4.538, 20.291], [10.235, 6.565, 25.867], [4.988, 6.566, 25.889], [3.856, 2.985, 22.21], [5.299, 1.203, 21.776], [0.952, 6.386, 17.722], [2.023, 8.12, 17.944], [0.882, 1.718, 16.987], [5.385, 4.755, 21.886], [8.866, 3.065, 24.393], [10.326, 1.414, 21.787], [2.501, 1.316, 24.118], [10.277, 4.812, 23.915], [6.408, 2.964, 21.539], [2.504, 8.318, 24.12], [5.027, 4.819, 23.93], [9.127, 10.074, 22.188], [10.232, 10.07, 25.866], [7.748, 1.314, 24.115], [5.409, 5.534, 17.13], [7.92, 9.972, 20.489], [6.992, 6.484, 16.767], [6.64, 8.307, 20.237], [8.858, 6.784, 13.331], [7.559, 3.098, 19.808], [9.631, 8.929, 15.706], [3.77, 1.666, 16.922], [6.01, 9.689, 15.196], [1.193, 6.648, 21.98], [2.498, 1.946, 15.702], [9.424, 10.498, 19.051], [9.124, 5.424, 14.611], [0.912, 5.16, 16.358], [0.554, 5.992, 14.762], [2.525, 7.871, 15.987], [6.293, 8.138, 16.444], [7.543, 9.438, 11.682], [7.852, 6.454, 18.392], [3.764, 2.246, 14.252], [5.96, 0.699, 13.991], [2.395, 8.976, 14.519], [5.995, 0.124, 16.857], [1.44, 8.225, 20.003], [1.903, 0.342, 14.827], [8.566, 2.56, 18.209], [5.845, 8.086, 13.783], [2.731, 8.011, 12.915], [3.254, 6.535, 18.83], [0.371, 9.082, 17.144], [9.727, 4.46, 16.337], [7.35, 5.335, 15.234], [3.86, 1.328, 20.268], [2.502, 3.038, 20.612], [5.824, 2.852, 18.664], [9.713, 1.152, 17.648], [4.149, 9.593, 14.94], [2.687, 6.551, 20.703], [1.338, 1.488, 20.221], [1.084, 10.065, 21.864], [3.246, 9.854, 18.54], [6.286, 0.609, 19.844], [3.006, 3.401, 18.79], [7.438, 8.021, 12.924]]}, "structure_after_r2SCAN": {"cell_angstrom": [10.5, 10.5, 31.0], "elements": "O O O O O Si Si O O O O O O O Si O O Si O O O Si Si Si Si O O Si O O O Si O Si O O O O O O O Si O O O Si O Si O O Si Si O O Si O Si O O Si Si O O O Si O Si O O Si O Si Hf Hf Hf Hf Hf O O O O Hf O O Hf O Hf Hf Hf O O O O Hf O Hf O O O O O O O O O O O O O O O Hf Hf O Hf O Hf O O O Hf O Hf O O O O Hf O Hf O Hf Hf Hf O O O O O O O O O Hf Ta O O Ta Ta O Ta O Ta O Ta Ta O O O O O O O Ta O O O O O O O O O O O Ta O Ta O Ta O O O O O Ta", "tags": "111011110011111000011110100010110000011011011000010000010010110001100001212121212122212122111222111222212211211212212212111122111111212212212211111111111111111111111111111111111111111111", "positions_angstrom": [[9.07, 6.886, 16.115], [2.243, 7.815, 10.358], [2.23, 4.468, 9.739], [6.349, 4.383, 5.545], [6.816, 8.936, 9.12], [3.03, 7.017, 11.563], [1.865, 4.14, 11.267], [4.55, 7.065, 11.021], [3.03, 7.819, 5.897], [0.044, 4.913, 8.275], [0.033, 0.453, 9.534], [8.016, 3.878, 11.64], [8.038, 0.574, 9.965], [5.571, 4.743, 11.043], [3.206, 1.29, 10.839], [4.617, 9.996, 6.065], [5.6, 1.878, 5.551], [1.66, 4.864, 8.332], [2.139, 3.711, 7.299], [2.534, 5.488, 11.952], [7.13, 6.76, 11.453], [6.494, 3.445, 11.287], [2.484, 9.025, 9.266], [7.954, 4.515, 5.809], [5.874, 6.255, 10.587], [3.749, 8.804, 8.246], [10.024, 2.492, 7.231], [2.183, 3.877, 5.678], [6.449, 2.717, 9.838], [4.959, 3.397, 7.624], [9.494, 3.587, 13.711], [9.484, 3.361, 12.107], [3.728, 3.622, 5.248], [8.817, 10.15, 5.945], [9.662, 0.844, 5.213], [1.021, 2.878, 5.083], [1.15, 9.013, 8.244], [5.882, 2.6, 12.516], [6.292, 6.425, 9.027], [2.187, 6.271, 7.736], [0.27, 4.204, 11.564], [5.026, 1.427, 13.25], [5.723, 0.973, 8.024], [9.298, 8.688, 9.762], [2.614, 10.422, 10.135], [6.803, 7.678, 8.096], [1.872, 5.429, 5.27], [10.202, 9.527, 8.728], [5.679, 7.827, 6.927], [4.148, 0.734, 12.046], [5.149, 3.364, 5.996], [10.038, 2.383, 5.603], [9.385, 9.998, 7.446], [8.171, 4.303, 7.424], [5.798, 0.552, 6.442], [3.965, 2.054, 9.65], [9.48, 3.697, 8.172], [8.848, 3.365, 5.063], [9.666, 1.787, 11.729], [4.233, 8.568, 6.732], [7.908, 9.48, 10.175], [9.272, 2.902, 9.54], [7.244, 10.468, 6.062], [8.555, 5.945, 5.292], [9.135, 7.288, 6.012], [2.316, 2.559, 11.494], [5.287, 2.317, 8.792], [8.223, 7.359, 7.371], [0.26, 7.228, 6.189], [1.817, 6.752, 6.225], [8.934, 8.699, 5.21], [9.406, 1.407, 10.168], [1.334, 0.874, 25.625], [5.653, 7.888, 21.983], [3.929, 2.624, 24.54], [0.282, 7.894, 21.849], [9.177, 6.124, 24.517], [2.363, 3.502, 15.994], [2.813, 4.373, 24.245], [1.428, 2.616, 22.208], [8.058, 4.375, 24.233], [5.125, 0.427, 18.447], [5.3, 2.628, 26.014], [7.742, 9.618, 26.05], [6.594, 0.872, 25.637], [9.186, -0.115, 16.411], [3.93, 6.126, 24.538], [4.884, 4.156, 18.77], [9.175, 9.624, 24.516], [2.486, 2.622, 26.062], [8.146, 8.965, 14.589], [4.19, 6.051, 22.428], [0.568, 8.489, 14.506], [6.594, 4.374, 25.634], [10.544, 2.624, 25.992], [1.339, 4.371, 25.627], [4.176, 9.745, 22.366], [6.73, 6.069, 22.122], [4.025, 7.852, 20.828], [5.339, 0.88, 24.055], [5.34, 7.874, 24.054], [7.743, 6.124, 26.048], [2.485, 6.124, 26.054], [6.762, 9.641, 22.255], [8.059, 7.873, 24.23], [10.586, 0.877, 24.036], [9.529, 2.694, 22.514], [1.707, 4.373, 20.552], [10.587, 7.878, 24.037], [8.735, 1.211, 20.808], [9.375, 7.786, 20.438], [6.596, 7.871, 25.632], [8.086, 6.17, 20.513], [7.742, 2.625, 26.05], [1.338, 7.875, 25.625], [6.577, 4.523, 20.054], [3.928, 9.627, 24.537], [5.298, 9.627, 26.009], [4.141, 4.425, 20.699], [2.484, 9.624, 26.058], [2.905, 9.651, 20.685], [9.438, 6.044, 22.286], [10.637, 4.319, 21.929], [9.052, 4.128, 20.412], [10.545, 6.125, 25.992], [5.298, 6.126, 26.014], [4.133, 2.555, 22.332], [5.58, 0.771, 21.889], [1.153, 6.01, 17.841], [2.25, 7.709, 18.051], [1.15, 1.336, 17.123], [5.653, 4.347, 22.005], [9.176, 2.625, 24.517], [10.594, 0.974, 21.891], [2.811, 0.876, 24.242], [10.587, 4.372, 24.039], [6.66, 2.544, 21.656], [2.814, 7.878, 24.244], [5.337, 4.379, 24.054], [9.418, 9.636, 22.308], [10.542, 9.63, 25.991], [8.058, 0.873, 24.239], [5.57, 5.181, 17.25], [8.183, 9.555, 20.616], [7.12, 6.167, 16.865], [6.893, 7.891, 20.367], [8.936, 6.49, 13.408], [7.812, 2.686, 19.934], [9.82, 8.603, 15.83], [4.011, 1.307, 17.027], [6.209, 9.428, 15.249], [1.485, 6.246, 22.117], [2.731, 1.618, 15.816], [9.772, 10.122, 19.277], [9.268, 5.167, 14.714], [1.084, 4.82, 16.442], [0.709, 5.692, 14.865], [2.713, 7.523, 16.076], [6.43, 7.812, 16.455], [7.695, 9.316, 11.756], [8.005, 6.103, 18.483], [3.951, 1.97, 14.346], [6.064, 0.412, 13.987], [2.589, 8.686, 14.632], [6.25, -0.179, 16.922], [1.692, 7.814, 20.121], [2.093, 0.033, 14.924], [8.862, 2.134, 18.376], [6.024, 7.877, 13.775], [2.89, 7.89, 12.942], [3.476, 6.121, 18.945], [0.569, 8.708, 17.268], [9.899, 4.134, 16.426], [7.513, 4.997, 15.38], [4.114, 0.912, 20.395], [2.777, 2.605, 20.754], [6.082, 2.431, 18.797], [10.019, 0.731, 17.825], [4.339, 9.282, 15.109], [2.952, 6.123, 20.831], [1.592, 1.062, 20.346], [1.372, 9.633, 21.993], [3.507, 9.434, 18.658], [6.503, 0.132, 19.949], [3.26, 2.984, 18.925], [7.619, 7.832, 12.941]]}, "run_times": ["melt and quench of 2 cells with the learned potential PET-MAD, 64 runs (186 atoms): 2,757 to 5,511 s each on 4 vCPUs (AMD EPYC, Intel Xeon).", "r²SCAN relaxation, 128 runs (186 atoms): 140 to 1,916 s each on 16 vCPUs (AMD EPYC, Intel Xeon).", "HSE06 single point, 4 runs (186 atoms): 699 to 1,373 s each on 16 vCPUs (AMD EPYC, Intel Xeon)."]}